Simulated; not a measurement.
{"formula": "Y7Co6Sn23", "space_group": "P-3m1", "property": "Mössbauer parameters", "of": {"nucleus": "119Sn"}, "method": {"name": "r²SCAN", "program": "dft", "known_error": "In our tests its isomer shifts missed 27 measured ones by 0.12 mm/s on average, and its splittings were typically a quarter off, and too large for tin(II)."}, "notes": ["The parameters are for atoms at rest. Velocities are for the γ ray of 23.87 keV. The splitting has the sign of eQVzz, for the excited level's tabulated quadrupole moment Q of −132 mb (Stone, IAEA, INDC(NDS)-0833, 2021). A site's number counts its element's sites in the structure's order.", "The isomer shift is against CaSnO₃ or SnO₂, from the density at the nucleus by a straight line that is fitted to the measured shifts of 27 sites. How well it ranks similar crystals hasn't been tested.", "Spin–orbit coupling is left out, which can move the gradients at and beside Sn. In our tests it moved some heavy elements' by next to nothing, and Bi's in Bi₂Se₃ by over half.", "Where the asymmetry is near 1, the signs and Vzz's axis say little.", "The remaining notes are on the crystal's structure and ground state.", "r²SCAN puts the magnetic metals Cr, Fe and Co too low in energy beside many of their compounds, so one that has been made can seem unstable, most of all where that element is among its competing phases. r²SCAN puts grey tin, the reference for Sn, about 0.1 eV per atom too far below white tin, the metal (against the real difference in Mehl et al., arXiv:2010.07168). So a metal's formation energy can be about 0.1 eV too high for each Sn atom, as our fit to measured intermetallics also finds, with a wide scatter. That changes its energy above the hull only where elemental Sn is a competing phase."], "caution": "The crystal's structure or ground state is in some doubt; see the notes after the results.", "values": {"sites": {"Sn1": {"isomer_shift_mm_per_s": 2.23, "quadrupole_splitting_mm_per_s": 0.08, "Vzz_1e21_V_per_m2": -0.99, "asymmetry": 0, "Vzz_axis": "along c"}, "Sn2": {"isomer_shift_mm_per_s": 2.21, "quadrupole_splitting_mm_per_s": 1.09, "Vzz_1e21_V_per_m2": -13.1, "asymmetry": 0, "Vzz_axis": "along c (towards a neighbouring Sn)"}, "Sn3": {"isomer_shift_mm_per_s": 2.01, "quadrupole_splitting_mm_per_s": -0.59, "Vzz_1e21_V_per_m2": 7.16, "asymmetry": 0, "Vzz_axis": "along c (towards a neighbouring Sn)"}, "Sn4": {"isomer_shift_mm_per_s": 2.11, "quadrupole_splitting_mm_per_s": 2.15, "Vzz_1e21_V_per_m2": -22.7, "asymmetry": 0.96, "Vzz_axis": "at 23° to its shortest bond (to Co)"}, "Sn5": {"isomer_shift_mm_per_s": 2.08, "quadrupole_splitting_mm_per_s": 1.49, "Vzz_1e21_V_per_m2": 15.7, "asymmetry": 0.98}, "Sn6": {"isomer_shift_mm_per_s": 2.19, "quadrupole_splitting_mm_per_s": -2.23, "Vzz_1e21_V_per_m2": 26.6, "asymmetry": 0.24, "Vzz_axis": "at 84° to its shortest bond (to Co)"}}, "mean_isomer_shift_mm_per_s": 2.13}, "structure": {"cell": {"a": 9.683, "c": 9.856}, "sites": [["Y", "1a", 0, 0, 0], ["Y", "6i", 0.4775, 0.5225, 0.3069], ["Co", "6i", 0.167, 0.833, 0.8036], ["Sn", "1b", 0, 0, 0.5], ["Sn", "2d", "1/3", "2/3", 0.1126], ["Sn", "2d", "1/3", "2/3", 0.8198], ["Sn", "6g", 0.3468, 0, 0], ["Sn", "6i", 0.1165, 0.8835, 0.2757], ["Sn", "6i", 0.219, 0.781, 0.5502]], "relaxed_in": "r²SCAN", "starting_structure": "a calculated one from the Materials Project"}, "ground_state": {"method": "r²SCAN", "program": "dft", "energy_above_hull_meV_per_atom": 15, "magnetic_order": "none"}, "notes_on_the_results": {"notes": ["At Sn5 the asymmetry is so near 1 that the quadrupole splitting and Vzz have no sign.", "By Löwdin's projections, Sn4's valence shell holds 1.47 s and 2.63 p electrons, of which the p orbital along the axis of Vzz holds 1.03 electrons, and the two across it 0.80 each on average; Sn5's valence shell holds 1.45 s and 2.69 p electrons, of which the p orbital along the axis of Vzz holds 1.00 electrons, and the two across it 0.85 each on average; Sn6's valence shell holds 1.46 s and 2.68 p electrons, of which the p orbital along the axis of Vzz holds 0.68 electrons, and the two across it 1.00 each on average. These counts move charge from anions to cations, so they compare only between sites with like neighbours, and to about 0.03 electron. In our tests such counts followed large changes of a gradient, but not always those of about 10%. In a few test crystals an s electron was worth about +3.6 mm/s of shift, and a p electron −0.4.", "The remaining notes are on the crystal's structure and ground state.", "Learned potentials relaxed some other structures of this formula and put them higher, and DFT didn't calculate them, so one may still be lower."]}, "run_times": {"this_property": ["r²SCAN single point with electric field gradients, 2 runs (36 atoms): 37 s (5×5×5 k-mesh) and 44 s (144 k-points) on 16 vCPUs (AMD EPYC).", "r²SCAN single point (36 atoms, 5×5×5 k-mesh): 51 s on 16 vCPUs (AMD EPYC).", "Together these used 35 vCPU-minutes."]}}